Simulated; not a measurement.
{"formula": "Ca6Ge2N", "space_group": "Fm-3m", "property": "electric field gradients and quadrupole couplings", "method": {"name": "r²SCAN", "program": "dft", "known_error": "In our tests on 74 crystals, none a known magnet or with a U, 83 quadrupole couplings lay typically 10% from the measured ones, but small ones can be far off, and in four salts with nearly degenerate d orbitals Fe's Mössbauer splittings were mostly 1.6 to 3 times too large."}, "notes": ["The gradients are for atoms at rest. Vzz is the tensor's principal value of largest size. A coupling is the size of eQVzz/h, for the isotope's tabulated quadrupole moment Q (Stone, IAEA, INDC(NDS)-0833, 2021).", "The gradients are those of the magnetic state, whose order, uneven filling of the orbitals or slight distortion can give a site a gradient or an asymmetry that the structure's symmetry forbids. Where it makes a site's atoms differ, the largest is given. An NQR line leaves out the hyperfine field of that order, which would split it.", "The remaining notes are on the crystal's structure and ground state.", "r²SCAN can choose the wrong magnetic order, or give one to a crystal that really has none."], "caution": "The crystal's structure or ground state is in some doubt; see the notes after the results.", "values": {"sites": {"Ca": {"Vzz_1e21_V_per_m2": -2.79, "asymmetry": 0.0, "Vzz_axis": "along ⟨100⟩ (towards a neighbouring N)", "isotope": "43Ca", "quadrupole_coupling_size_MHz": 2.76, "highest_NQR_line_MHz": 0.591}, "Ge": {"Vzz_1e21_V_per_m2": 0.0}, "N": {"Vzz_1e21_V_per_m2": 0.0}}}, "structure": {"cell": {"a": 9.628}, "sites": [["Ca", "24e", 0.241, 0, 0], ["Ge", "8c", 0.25, 0.25, 0.25], ["N", "4a", 0, 0, 0]], "relaxed_in": "r²SCAN", "starting_structure": "a calculated one from the Alexandria database"}, "ground_state": {"method": "r²SCAN", "program": "dft", "energy_above_hull_meV_per_atom": 30, "magnetic_order": "ferromagnetic", "kind_of_order_is_decided_in_this_method": false}, "notes_on_the_results": {"notes": ["Among the atoms of Ca, Vzz lies along 3 different directions.", "The remaining notes are on the crystal's structure and ground state.", "The crystal lies 30 meV per atom above another structure of this formula, one from Alexandria in space group P2_1/c.", "In r²SCAN, a gap as narrow as this crystal's is often half the real one, or less."]}, "run_times": {"this_property": ["r²SCAN single point with electric field gradients, 2 runs (9 atoms, spin-polarised): 12 s (12×12×12 k-mesh) and 34 s (1,024 k-points) on 16 vCPUs."]}}